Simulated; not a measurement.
{"formula": "W2TeSe3", "space_group": "Pm", "property": "orbital make-up of the electronic states", "method": {"name": "r²SCAN+rVV10, with Löwdin's projections of the states", "program": "our DFT code", "known_error": "In our tests on 61 crystals, our DFT code and VASP agreed within 0.05 eV on a centre and 1 point on a share nine times in ten, but another choice of orbitals often changes a share by 10 to 60% of itself, and typically moves a centre by 0.1 eV, or by 0.3 for an early metal's d and 0.7 for a metal's p."}, "notes": ["Our DFT code projects the states on free atoms' orbitals, made orthogonal by Löwdin's method, and our own script averages over energy, so counts and shares are approximate.", "A shell's centre is the mean energy of the middle 80% of its filled states, over all its element's atoms, and its marks are the means around their 10% and 90% points. Its count includes its share of the bonds, so a formally empty shell has one too.", "Energies are from the Fermi level, and states are counted down to −17 eV. A shell may have gaps between its marks, so its centre is a mean and needn't be a level. Weight in a distant band can pull a mark far out, and the centre too.", "Densities of states are of both spins, and are converged to about 5%, except beside narrow peaks and in dips. Those at the Fermi level are averaged over about 0.1 eV, so beside a steep edge they take in its tail.", "The rest of the states lies in shells that aren't named, such as most elements' outer s, or in no orbital, as between the atoms. Most metals' empty p shells aren't projected on, so their neighbours' counts and shares take in part of that weight.", "These states are calculated without spin–orbit coupling, which would split Se 4p, Te 5p and W 5d."], "caution": "The crystal's structure or ground state is in some doubt; see the notes after the results.", "values": {"filled_shells": {"W 5d": {"electrons_per_atom": 5.0, "centre_eV": -3.16, "lower_mark_eV": null, "upper_mark_eV": -1.0}, "Te 5s": {"electrons_per_atom": 1.8, "centre_eV": -11.5, "lower_mark_eV": -12.5, "upper_mark_eV": -7.0}, "Te 5p": {"electrons_per_atom": 4.1, "centre_eV": -3.17, "lower_mark_eV": -6.0, "upper_mark_eV": -1.1}, "Se 4p": {"electrons_per_atom": 4.3, "centre_eV": -3.66, "lower_mark_eV": -6.0, "upper_mark_eV": -1.3}}, "states_at_the_fermi_level_per_eV_per_atom": 0.081, "mean_states_per_eV_per_atom_in_ranges_from_the_fermi_level": {"−1.5 to 0 eV": 0.55, "−0.3 to 0 eV": 0.17, "0 to 0.3 eV": 0.092, "0 to 1.5 eV": 0.26}, "shares_at_the_fermi_level_percent": {"W 5d": 47, "Se 4p": 37, "Te 5p": 12, "the rest": 3}, "states_at_the_fermi_level_per_eV_per_atom_of_its_element": {"W 5d": 0.11, "Te 5s": 0.001, "Te 5p": 0.06, "Se 4p": 0.06}}, "structure": {"cell": {"a": 6.071, "b": 3.33, "c": 6.783, "beta": 89.83}, "sites": [["W", "1a", 0, 0, 0], ["W", "1b", 0.3658, 0.5, 0.0262], ["Te", "1a", 0.6142, 0, 0.773], ["Se", "1a", 0.269, 0, 0.288], ["Se", "1b", 0.1018, 0.5, 0.7392], ["Se", "1b", 0.7603, 0.5, 0.2063]], "relaxed_in": "r²SCAN+rVV10", "starting_structure": "a calculated one from the Open Quantum Materials Database"}, "ground_state": {"method": "r²SCAN+rVV10", "program": "our DFT code", "energy_above_hull_meV_per_atom": 61, "magnetic_order": "none"}, "notes_on_the_results": {"notes": ["Part of W 5d lies far down, among the s bands, which pull its lower mark down to −7.6 eV, so that isn't given as a value.", "Within 1.5 eV of the Fermi level the density of states, per eV and atom and averaged over about 0.1 eV, is highest (1.17) at −1.30 eV. Within 1.5 eV of the Fermi level it is lowest (0.057) at +0.05 eV.", "The remaining notes are on the crystal's structure and ground state.", "Another structure of this formula, one from the Materials Project in space group P3m1, lies 29 meV per atom below the crystal.", "The ground state's bands, in r²SCAN+rVV10, touch or overlap only slightly, and that functional can close a real gap."]}, "run_times": {"this_property": ["Our DFT code, r²SCAN+rVV10 single point with density of states (6 atoms, 396 k-points, 2,200-point k-mesh for the density of states): 98 s on 16 vCPUs (Intel Xeon)."]}}